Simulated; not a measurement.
{"material": "amorphous Si₇₀B₂₅Zr₅ oxynitride with 55% N", "family": "silicate glasses and oxynitrides", "design": {"base": "Si", "second": "Zr", "second_percent": 5, "third": "B", "third_percent": 25, "fourth": null, "fourth_percent": 0, "nitrogen": 55}, "nominal_atomic_percent": {"B": 10.12, "N": 32.74, "O": 26.79, "Si": 28.33, "Zr": 2.02}, "method": "One cell of this glass, which learned potentials quenched from the melt and DFT then relaxed. One cell's values scatter about the glass's. Springs kept the hot anions from pairing. So fast a quench leaves more disorder than a real glass has, and the composition may really crystallise or unmix. VASP then calculated the cells in r²SCAN+rVV10 at one k-point, without spin. A cell counts as relaxed if no force is over 0.15 eV/Å. A learned potential proposes how the ions follow a strain or a field, and directions in which it slides are pinned. That can leave one cell's modulus a fifth too high. The moduli are Voigt's averages, an upper bound. Neighbours are counted within 1.32 times the cation's usual distance to its three nearest anions, and their means are over the cations. The mean bond length averages each kind of bond's median. The formation energy is from the elements' crystals and molecules, whose runs had their own cutoff and k-meshes, with no correction. The electrons' responses are plain r²SCAN's. The spectrum is of independent electrons on a finer mesh, with the empty bands raised by HSE06's shift. Tauc's line is fitted where α is 30,000 to 200,000 per cm, and no gap is given where it ends well below the cells' lowest transitions. The index is at 633 nm, from ε∞ in a finite field, with that spectrum's dispersion.", "check_against_measurements": {"summary": "Against measurements on dense films and bulk glasses of oxides and oxynitrides, this method's mean error, and its root-mean-square error in a change, were: density 1% low and 5% (45 cases); Young's modulus 18% low and 21% (29 cases); index 1% high and 3% (34 cases); dielectric constant κ 3% low and 37% (76 cases); Tauc gap 13% low and 23% (31 cases, and 1 with no value). Over amorphous materials of all sorts, they were 1% high and 2% for 50 bond lengths, and 1% high and 13% for 53 coordination numbers. No formation energy or thermal conductivity was compared.", "properties": {"density": {"bar": "met", "least_change_taken_as_resolved": "12%"}, "Young's modulus": {"bar": "missed, with an error in a change of 21% (23% among films), against a bar of 11% and 64% for predicting no change", "least_change_taken_as_resolved": "26%"}, "refractive index": {"bar": "missed, with an error in a change of 4.1% among films, against a bar of 3.5% and 19% for predicting no change", "least_change_taken_as_resolved": "7%"}, "dielectric constant κ": {"bar": "missed, with an error in a change of 37% (45% among films), against a bar of 15% and 90% for predicting no change", "least_change_taken_as_resolved": "57%"}, "Tauc gap": {"bar": "missed, with an error in a change of 23%, against a bar of 9% and 39% for predicting no change", "least_change_taken_as_resolved": "26%"}, "mean bond length": {"bar": "missed, with an error in a change of 2.7% among films, against a bar of 2% and 22% for predicting no change", "least_change_taken_as_resolved": "4%"}, "mean coordination number": {"bar": "missed, with an error in a change of 13% (15% among films), against a bar of 10% and 69% for predicting no change", "least_change_taken_as_resolved": "17%"}}}, "caution": "Some of these results are doubtful; see the notes after them.", "atoms_in_the_cell": {"B": 10, "N": 32, "O": 27, "Si": 28, "Zr": 2}, "density_g_per_cm3": 2.759, "youngs_modulus_gpa": 140.183, "mean_coordination": 3.775, "mean_bond_length_angstrom": 1.666, "formation_energy_ev_per_atom": -1.787, "static_dielectric_constant": 6.622, "refractive_index": 1.817, "tauc_gap_ev": 4.071, "bulk_modulus_gpa": 103.795, "shear_modulus_gpa": 54.978, "electronic_dielectric_constant": 3.218, "hse06_gap_between_levels_at_gamma_ev": 3.747, "failures": [], "structure_from_the_learned_potential": {"cubic_cell_side_angstrom": 10.577, "positions_angstrom": {"B": [[0.523, 0.301, 3.817], [8.47, 7.84, 3.814], [7.453, 5.186, 7.877], [4.228, 6.169, 4.105], [5.21, 0.986, 8.348], [3.164, 7.457, 6.017], [0.309, 0.226, 1.257], [9.277, 9.713, 5.091], [7.203, 8.261, 5.928], [9.519, 9.096, 8.806]], "N": [[6.514, 9.222, 6.824], [5.505, 2.396, 8.711], [3.696, 8.77, 5.822], [5.528, 0.102, 4.808], [8.13, 8.917, 9.262], [1.287, 10.547, 0.204], [6.504, 4.462, 7.039], [4.953, 5.971, 3.024], [7.339, 4.89, 4.334], [1.061, 0.022, 2.481], [0.01, 5.437, 2.267], [5.373, 8.001, 9.05], [5.983, 0.132, 9.2], [3.622, 6.273, 5.262], [4.45, 0.513, 7.261], [3.747, 3.266, 6.827], [2.098, 1.534, 8.372], [6.357, 8.733, 0.934], [1.809, 6.785, 9.574], [3.307, 8.739, 0.675], [1.952, 9.422, 8.15], [8.799, 7.014, 0.661], [0.125, 9.824, 4.813], [6.98, 2.131, 0.664], [1.959, 7.12, 6.799], [4.823, 6.433, 0.249], [6.915, 0.468, 2.878], [8.405, 8.494, 5.117], [8.361, 2.832, 2.603], [7.192, 5.696, 9.203], [9.438, 0.674, 0.949], [6.642, 4.926, 1.659]], "O": [[9.596, 7.913, 3.082], [1.384, 3.889, 5.254], [9.424, 3.588, 5.012], [10.298, 8.111, 8.327], [8.713, 4.189, 0.232], [0.746, 7.899, 1.199], [10.126, 10.419, 8.928], [2.402, 0.957, 5.738], [3.885, 10.188, 2.668], [9.994, 5.583, 9.249], [0.316, 1.625, 4.155], [7.349, 7.281, 3.252], [1.324, 4.274, 8.204], [4.282, 3.829, 1.062], [3.171, 1.37, 1.04], [2.226, 3.552, 2.483], [8.542, 0.293, 5.216], [8.43, 5.679, 7.008], [7.111, 2.305, 4.961], [8.186, 1.555, 9.0], [6.577, 7.021, 5.8], [4.552, 2.099, 3.064], [2.565, 6.092, 1.586], [4.56, 5.175, 8.48], [0.081, 2.333, 6.847], [1.366, 4.332, 0.17], [10.506, 2.347, 9.53]], "Si": [[3.511, 2.672, 1.926], [10.139, 6.964, 1.862], [2.197, 7.411, 0.637], [2.653, 10.383, 1.477], [8.078, 3.352, 4.183], [5.113, 3.761, 7.753], [6.705, 1.631, 9.666], [5.509, 6.285, 9.281], [7.742, 8.27, 0.244], [5.099, 0.531, 3.194], [0.971, 5.282, 9.533], [8.655, 5.667, 10.162], [1.403, 7.828, 8.273], [1.488, 0.095, 9.14], [1.449, 4.826, 1.758], [5.0, 9.843, 6.168], [6.514, 9.201, 8.555], [9.476, 1.141, 9.845], [3.209, 1.632, 6.985], [4.92, 8.193, 0.238], [0.186, 2.778, 5.273], [4.944, 5.248, 1.408], [6.715, 5.826, 3.089], [7.969, 1.304, 1.84], [7.22, 5.513, 5.882], [0.831, 2.652, 8.238], [7.107, 0.724, 4.589], [7.628, 3.622, 1.271]], "Zr": [[1.82, 9.672, 6.045], [2.486, 4.893, 6.424]]}}, "structure_relaxed_by_dft": {"cubic_cell_side_angstrom": 10.561, "positions_angstrom": {"B": [[0.508, 0.317, 3.811], [8.469, 7.843, 3.82], [7.46, 5.186, 7.866], [4.227, 6.177, 4.109], [5.199, 0.985, 8.327], [3.179, 7.43, 6.029], [0.306, 0.229, 1.256], [9.27, 9.705, 5.084], [7.202, 8.26, 5.93], [9.513, 9.076, 8.786]], "N": [[6.526, 9.232, 6.818], [5.497, 2.407, 8.685], [3.701, 8.744, 5.812], [5.521, 0.062, 4.778], [8.133, 8.925, 9.258], [1.28, 10.513, 0.199], [6.511, 4.458, 7.022], [4.938, 6.002, 3.012], [7.308, 4.895, 4.322], [1.054, 0.041, 2.479], [0.034, 5.445, 2.342], [5.377, 7.997, 9.031], [5.965, 0.141, 9.198], [3.66, 6.242, 5.289], [4.452, 0.515, 7.236], [3.742, 3.255, 6.794], [2.094, 1.523, 8.343], [6.359, 8.708, 0.929], [1.81, 6.75, 9.57], [3.304, 8.726, 0.663], [1.96, 9.389, 8.146], [8.816, 7.01, 0.663], [0.128, 9.818, 4.808], [6.975, 2.147, 0.648], [1.977, 7.092, 6.799], [4.798, 6.423, 0.227], [6.894, 0.464, 2.85], [8.408, 8.481, 5.128], [8.324, 2.835, 2.607], [7.183, 5.691, 9.188], [9.408, 0.659, 0.939], [6.606, 4.935, 1.649]], "O": [[9.586, 7.943, 3.071], [1.36, 3.875, 5.254], [9.358, 3.578, 5.047], [10.287, 8.088, 8.302], [8.713, 4.204, 0.261], [0.775, 7.874, 1.218], [10.124, 10.411, 8.898], [2.398, 0.938, 5.706], [3.865, 10.166, 2.649], [9.978, 5.548, 9.216], [0.268, 1.635, 4.147], [7.348, 7.284, 3.254], [1.337, 4.25, 8.204], [4.273, 3.817, 1.05], [3.17, 1.366, 1.012], [2.234, 3.534, 2.501], [8.528, 0.302, 5.177], [8.439, 5.689, 6.991], [7.053, 2.297, 4.948], [8.172, 1.543, 8.971], [6.571, 7.023, 5.81], [4.546, 2.082, 3.055], [2.593, 6.054, 1.589], [4.548, 5.187, 8.425], [0.069, 2.319, 6.845], [1.334, 4.313, 0.202], [10.487, 2.351, 9.521]], "Si": [[3.508, 2.658, 1.917], [10.142, 6.958, 1.885], [2.217, 7.382, 0.633], [2.631, 10.363, 1.462], [8.027, 3.349, 4.185], [5.104, 3.762, 7.716], [6.69, 1.64, 9.642], [5.496, 6.283, 9.251], [7.759, 8.271, 0.261], [5.09, 0.509, 3.175], [0.968, 5.253, 9.531], [8.649, 5.671, 10.145], [1.405, 7.795, 8.266], [1.486, 0.081, 9.119], [1.444, 4.807, 1.79], [4.997, 9.818, 6.156], [6.512, 9.202, 8.547], [9.461, 1.138, 9.827], [3.205, 1.623, 6.952], [4.92, 8.183, 0.234], [0.15, 2.778, 5.273], [4.893, 5.258, 1.409], [6.694, 5.84, 3.076], [7.953, 1.31, 1.827], [7.217, 5.515, 5.871], [0.831, 2.64, 8.23], [7.082, 0.717, 4.565], [7.603, 3.638, 1.275]], "Zr": [[1.824, 9.639, 6.041], [2.479, 4.886, 6.41]]}}, "notes_on_the_results": {"known_limit": "Over the 6 cells of amorphous Si₇₀B₂₅Zr₅ oxynitride with 55% N, 5 of the 61 B atoms have only two neighbours. The learned potential's fast quench often leaves such atoms, so boron's coordination here, and the properties that depend on it, needn't be a real glass's."}, "run_times": ["melt and quench on the learned potential PET-MAD-S 1.6 (with VASP's single points, to correct its pressure), 6 runs (96 to 104 atoms): 6,029 to 6,656 s each on 4 vCPUs (AMD EPYC).", "r²SCAN+rVV10 relaxation in VASP, 6 runs (96 to 104 atoms): 163 to 772 s each on 16 vCPUs (AMD EPYC).", "r²SCAN response to a field in VASP, 4 runs (96 to 104 atoms): 722 to 1,218 s each on 16 vCPUs (AMD EPYC, Intel Xeon).", "r²SCAN+rVV10 force constants in VASP, 4 runs (96 to 104 atoms): 462 to 734 s each on 16 vCPUs (AMD EPYC).", "r²SCAN+rVV10 elastic constants in VASP, 6 runs (96 to 104 atoms): 594 to 1,193 s each on 16 vCPUs (AMD EPYC, Intel Xeon).", "HSE06 levels in VASP, 4 runs (96 to 104 atoms): 104 to 141 s each on 16 vCPUs (AMD EPYC, Intel Xeon).", "r²SCAN optical spectrum in VASP, 4 runs (96 to 104 atoms): 407 to 693 s each on 16 vCPUs (AMD EPYC, Intel Xeon)."]}